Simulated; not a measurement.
{"material": "amorphous SiO₂/largely crystalline HfO₂ with an oxide layer of 75% Sn and 25% Li", "family": "dipole layers between amorphous silica and largely crystalline hafnia", "design": {"dopant": "Sn", "codopant": "Li", "share": 25}, "added_cations_1e14_per_cm2": {"Li": 1.81, "Sn": 5.44}, "method": "Learned potentials made this structure. NEP89 quenched the two films, and PET-MAD relaxed them, and then, with every mass set to 25 u, melted the middle of the stack at 5000 K, held it at 3200 K for 4.5 ps, cooled it to 1400 K in 9 ps and then to 100 K, and relaxed it. r²SCAN at 500 eV (PAW, Γ point, dipole correction) then relaxed it for up to 12 steps, towards 0.12 eV/Å. Atoms tagged 0 stayed where the potentials put them, and those tagged 2 moved as one body. The undoped stacks' and crystalline oxides' values were calculated beforehand in the DFT code, with the same PAW files. A threshold shift is the vacuum step of a blank, which is the same stack with a layer of HfO₂, less this stack's.", "check_against_measurements": "This method missed its check: for six elements, differences between mean shifts were 0.32 V off, where 0.25 was allowed and predicting no change gives 0.44. That supports a large change's direction, and not its size. The other quantities are unchecked. No measured shift was compared for Li. No measured shift was compared for Sn.", "limits": "There is no silicon channel, gate metal or fixed charge, and the layer was put at the interface by hand. The potentials have no explicit long-range electrostatics. PET-MAD's energies favour large dipoles more than r²SCAN's do, so it probably exaggerates differences between layers. The slab's free faces can set its gap. The melt's height is fixed by an assumed volume for each oxide, which the added thickness mostly repeats.", "note": "This is one small glass. Its step scatters from glass to glass by 0.6 to 1.2 V, depending on the layer, so only the mean of many is a prediction. A state's shares are as the DFT code divides it among the atoms, and another division would give other shares.", "zero_of_the_shifts": "The blank only adds HfO₂ to HfO₂, which should shift nothing, yet its vacuum step lies 0.26 ± 0.05 V from that of the stack with no layer, for an unknown cause. So the zero of these shifts is unsure by about that much, and those from the blank were mostly more negative than the measured ones.", "threshold_shift_of_all_cells_V": {"mean": -0.307, "standard_error": 0.076, "cells": 122, "mean_from_the_stack_with_no_layer": -0.059}, "r2SCAN": {"vacuum_step_hafnia_less_silica_eV": -1.026, "slab_gap_eV": 2.497, "highest_filled_state_shares": {"O": 0.95, "Si": 0.0, "Hf": 0.04, "Li": 0.0, "Sn": 0.0}, "lowest_empty_state_shares": {"O": 0.61, "Si": 0.03, "Hf": 0.02, "Li": 0.01, "Sn": 0.33}, "threshold_shift_V": -0.269, "largest_force_left_eV_per_angstrom": 0.096, "dopants": {"Li": {"effective_coordination_number": 2.78, "oxygen_bond_angstrom": 1.959, "share_of_its_oxygens_on_Si": 0.17, "share_of_its_oxygens_on_Hf": 0.83}, "Sn": {"effective_coordination_number": 4.69, "oxygen_bond_angstrom": 2.012, "share_of_its_oxygens_on_Si": 0.41, "share_of_its_oxygens_on_Hf": 0.45}}, "Si_O_Si_bridges": 43, "oxygens_on_one_Si": 10, "O_O_bonds": 0}, "structure_from_the_learned_potentials": {"cell_angstrom": [10.5, 10.5, 29.0], "elements": "O O Si O O O O Si O O O Si O O O Si O Si Si O O O O O O O Si O Si Si O O O Si O O Si O Si O Si O O O O Si O O Si O Si O O O O Si O O Si O O Si Si O O Si Si O Si Si O O O O Hf O O O O O O O O O Hf Hf O Hf Hf O O Hf O Hf O O O Hf O Hf Hf O O O O O O Hf Hf O O O Hf Hf O O Hf O Hf O O Hf O O O Hf O O O O Hf Hf O Hf O O O Hf O O O O Hf Hf O Li Sn Sn O Sn O Sn Sn O Li Sn O O O O O O O O O", "tags": "100010011000011001001011001001101010111110011001111100111000010011110011221211122212221211122112112121212221221112121211222212211112221121112121111111111111111111111", "positions_angstrom": [[6.427, 9.066, 9.971], [10.329, 9.98, 5.516], [3.38, 1.358, 6.219], [6.757, 5.049, 8.413], [0.761, 9.266, 9.984], [6.169, 8.656, 5.716], [4.841, 9.188, 7.898], [3.707, 9.199, 11.803], [7.238, 5.37, 15.598], [3.032, 5.545, 5.291], [8.821, 7.913, 5.592], [7.364, 7.682, 6.259], [7.902, 3.769, 6.444], [8.279, 7.297, 10.292], [3.427, 1.861, 10.483], [0.332, 0.782, 6.334], [10.494, 8.426, 7.624], [4.321, 2.037, 9.152], [10.331, 9.633, 8.713], [9.469, 2.91, 8.44], [9.13, 4.507, 10.57], [4.723, 3.605, 9.04], [5.064, 5.994, 10.282], [5.504, 0.916, 9.304], [10.488, 4.592, 6.736], [1.016, 7.548, 5.325], [10.177, 3.606, 9.749], [3.54, 8.05, 5.953], [9.413, 3.357, 6.879], [4.5, 6.295, 11.793], [0.555, 4.143, 12.872], [0.295, 0.471, 7.938], [0.328, 2.526, 10.779], [10.304, 8.426, 5.994], [2.963, 5.779, 11.848], [1.853, 0.997, 5.898], [0.726, 8.64, 11.47], [6.483, 3.929, 10.954], [3.661, 1.679, 12.07], [7.105, 3.543, 13.591], [0.728, 2.588, 12.36], [9.912, 2.078, 6.012], [6.963, 6.157, 5.956], [1.519, 1.955, 17.735], [0.869, 4.593, 9.209], [3.625, 4.202, 6.057], [1.872, 6.428, 7.456], [3.87, 9.46, 10.223], [7.76, 8.439, 9.324], [4.049, 0.141, 12.498], [5.79, 4.663, 9.66], [2.176, 8.825, 12.163], [3.558, 1.579, 7.826], [3.666, 2.724, 5.367], [4.416, 2.165, 17.888], [5.168, 9.815, 9.328], [2.255, 2.157, 12.688], [4.324, 0.111, 5.752], [2.386, 6.914, 5.972], [5.187, 4.408, 6.424], [7.48, 7.823, 7.859], [10.039, 10.456, 13.602], [4.714, 9.126, 6.297], [2.556, 3.998, 7.28], [10.115, 9.448, 12.326], [5.952, 3.845, 12.494], [6.907, 3.838, 15.207], [10.314, 1.506, 13.148], [6.7, 4.818, 6.801], [1.29, 4.928, 7.692], [5.316, 5.321, 12.821], [8.794, 9.691, 9.186], [6.337, 5.792, 23.645], [1.086, 8.546, 21.884], [2.827, 3.419, 18.481], [1.078, 5.818, 21.693], [0.466, 7.017, 11.491], [6.266, 7.191, 19.876], [9.991, 1.504, 16.304], [4.59, 8.548, 21.873], [4.589, 0.572, 21.688], [6.337, 0.542, 23.64], [4.607, 9.98, 18.163], [2.834, 5.793, 23.639], [9.839, 9.666, 22.182], [8.085, 1.828, 23.277], [2.814, 4.647, 20.095], [8.085, 7.077, 23.275], [1.056, 0.827, 19.535], [2.695, 9.906, 19.955], [10.051, 4.638, 15.843], [4.586, 1.83, 23.271], [4.585, 3.296, 21.882], [4.69, 0.904, 19.566], [6.304, 4.715, 20.012], [9.836, 8.23, 23.709], [9.869, 7.175, 19.662], [8.168, 0.786, 19.62], [6.334, 8.233, 23.696], [4.584, 5.991, 19.531], [4.586, 7.082, 23.266], [8.18, 10.149, 17.808], [6.334, 2.983, 23.706], [6.508, 1.849, 19.409], [1.082, 3.293, 21.882], [9.834, 5.788, 23.645], [8.092, 8.542, 21.884], [9.751, 8.501, 18.22], [9.832, 4.412, 22.175], [9.833, 2.981, 23.702], [1.19, 7.357, 17.842], [1.057, 4.466, 18.136], [8.088, 5.849, 19.558], [2.833, 4.414, 22.175], [9.814, 9.9, 19.999], [2.84, 8.232, 23.696], [2.936, 8.63, 18.36], [9.84, 0.54, 23.654], [9.882, 3.435, 17.409], [9.858, 4.765, 20.151], [2.834, 2.982, 23.702], [2.839, 9.665, 22.171], [8.092, 0.567, 21.697], [4.588, 5.817, 21.689], [2.821, 7.137, 19.752], [1.085, 1.829, 23.274], [2.841, 0.541, 23.638], [2.98, 1.285, 15.415], [9.752, 1.937, 19.171], [6.422, 9.892, 20.028], [4.761, 1.666, 16.029], [6.336, 4.414, 22.176], [8.083, 3.289, 21.882], [1.083, 7.079, 23.273], [0.856, 9.969, 17.965], [4.63, 7.48, 17.953], [8.084, 5.817, 21.693], [1.032, 5.942, 19.58], [2.859, 1.941, 19.903], [6.205, 0.367, 15.864], [1.082, 0.57, 21.693], [9.754, 7.749, 16.202], [6.343, 9.665, 22.171], [6.27, 8.573, 18.478], [0.327, 6.866, 14.114], [6.567, 3.528, 18.582], [9.034, 6.146, 15.096], [1.358, 0.51, 16.223], [2.542, 9.055, 16.3], [9.175, 6.166, 11.553], [0.651, 9.932, 14.683], [1.317, 7.596, 15.748], [8.139, 0.731, 15.968], [4.59, 7.876, 12.207], [4.272, 5.367, 16.078], [1.715, 5.678, 13.324], [8.295, 6.269, 13.254], [4.174, 4.823, 17.915], [5.317, 3.521, 15.48], [4.842, 2.652, 12.609], [8.314, 4.426, 18.149], [8.568, 10.368, 14.258], [2.649, 6.141, 15.055], [7.764, 2.753, 16.098], [7.946, 7.493, 18.07]]}, "structure_after_r2SCAN": {"cell_angstrom": [10.5, 10.5, 29.0], "elements": "O O Si O O O O Si O O O Si O O O Si O Si Si O O O O O O O Si O Si Si O O O Si O O Si O Si O Si O O O O Si O O Si O Si O O O O Si O O Si O O Si Si O O Si Si O Si Si O O O O Hf O O O O O O O O O Hf Hf O Hf Hf O O Hf O Hf O O O Hf O Hf Hf O O O O O O Hf Hf O O O Hf Hf O O Hf O Hf O O Hf O O O Hf O O O O Hf Hf O Hf O O O Hf O O O O Hf Hf O Li Sn Sn O Sn O Sn Sn O Li Sn O O O O O O O O O", "tags": "100010011000011001001011001001101010111110011001111100111000010011110011221211122212221211122112112121212221221112121211222212211112221121112121111111111111111111111", "positions_angstrom": [[6.412, 9.073, 9.968], [10.329, 9.98, 5.516], [3.38, 1.358, 6.219], [6.757, 5.049, 8.413], [0.759, 9.297, 9.985], [6.169, 8.656, 5.716], [4.841, 9.188, 7.898], [3.66, 9.218, 11.794], [7.082, 5.46, 15.544], [3.032, 5.545, 5.291], [8.821, 7.913, 5.592], [7.364, 7.682, 6.259], [7.902, 3.769, 6.444], [8.234, 7.286, 10.274], [3.397, 1.87, 10.463], [0.332, 0.782, 6.334], [10.494, 8.426, 7.624], [4.314, 2.041, 9.152], [10.331, 9.633, 8.713], [9.469, 2.91, 8.44], [9.119, 4.512, 10.562], [4.723, 3.605, 9.04], [5.014, 5.996, 10.266], [5.491, 0.919, 9.315], [10.488, 4.592, 6.736], [1.016, 7.548, 5.325], [10.17, 3.613, 9.742], [3.54, 8.05, 5.953], [9.413, 3.357, 6.879], [4.437, 6.309, 11.773], [0.536, 4.152, 12.864], [0.295, 0.471, 7.938], [0.314, 2.532, 10.766], [10.304, 8.426, 5.994], [2.898, 5.808, 11.852], [1.853, 0.997, 5.898], [0.677, 8.676, 11.471], [6.462, 3.953, 10.957], [3.619, 1.692, 12.05], [7.023, 3.565, 13.605], [0.689, 2.6, 12.348], [9.912, 2.078, 6.012], [6.963, 6.157, 5.956], [1.324, 2.044, 17.667], [0.862, 4.6, 9.206], [3.625, 4.202, 6.057], [1.872, 6.428, 7.456], [3.84, 9.47, 10.213], [7.743, 8.449, 9.319], [4.018, 0.159, 12.484], [5.775, 4.677, 9.656], [2.122, 8.874, 12.172], [3.558, 1.579, 7.826], [3.666, 2.724, 5.367], [4.222, 2.217, 17.784], [5.151, 9.818, 9.332], [2.21, 2.15, 12.668], [4.324, 0.111, 5.752], [2.386, 6.914, 5.972], [5.187, 4.408, 6.424], [7.48, 7.823, 7.859], [9.904, 10.496, 13.555], [4.714, 9.126, 6.297], [2.556, 3.998, 7.28], [10.031, 9.469, 12.296], [5.898, 3.87, 12.484], [6.758, 3.919, 15.196], [10.246, 1.534, 13.114], [6.7, 4.818, 6.801], [1.29, 4.928, 7.692], [5.254, 5.34, 12.8], [8.792, 9.685, 9.186], [6.152, 5.89, 23.562], [0.902, 8.644, 21.802], [2.652, 3.505, 18.402], [0.894, 5.916, 21.61], [0.421, 7.054, 11.463], [6.083, 7.29, 19.808], [9.813, 1.592, 16.216], [4.406, 8.646, 21.79], [4.405, 0.671, 21.605], [6.152, 0.64, 23.558], [4.432, 10.05, 18.104], [2.65, 5.891, 23.556], [9.655, 9.764, 22.099], [7.9, 1.927, 23.195], [2.636, 4.736, 20.008], [7.901, 7.176, 23.192], [0.877, 0.909, 19.465], [2.49, 9.997, 19.861], [9.902, 4.669, 15.753], [4.402, 1.929, 23.189], [4.401, 3.394, 21.8], [4.515, 0.993, 19.48], [6.135, 4.805, 19.922], [9.652, 8.329, 23.627], [9.702, 7.274, 19.592], [7.971, 0.874, 19.539], [6.15, 8.331, 23.614], [4.414, 6.068, 19.452], [4.402, 7.181, 23.184], [7.987, 10.242, 17.71], [6.15, 3.081, 23.623], [6.326, 1.946, 19.309], [0.898, 3.392, 21.799], [9.649, 5.887, 23.562], [7.908, 8.641, 21.802], [9.572, 8.592, 18.156], [9.647, 4.511, 22.092], [9.649, 3.079, 23.62], [1.013, 7.436, 17.768], [0.887, 4.556, 18.051], [7.918, 5.947, 19.479], [2.648, 4.512, 22.092], [9.623, 9.99, 19.914], [2.655, 8.33, 23.613], [2.777, 8.704, 18.287], [9.655, 0.638, 23.571], [9.722, 3.501, 17.358], [9.688, 4.853, 20.061], [2.649, 3.08, 23.619], [2.655, 9.763, 22.088], [7.908, 0.665, 21.614], [4.403, 5.916, 21.607], [2.65, 7.226, 19.676], [0.9, 1.927, 23.191], [2.656, 0.639, 23.556], [2.774, 1.406, 15.343], [9.561, 2.02, 19.095], [6.25, 9.99, 19.945], [4.572, 1.771, 15.926], [6.152, 4.512, 22.094], [7.898, 3.387, 21.799], [0.899, 7.178, 23.191], [0.651, 10.061, 17.874], [4.464, 7.542, 17.868], [7.899, 5.915, 21.61], [0.855, 6.028, 19.501], [2.68, 2.034, 19.828], [6.022, 0.491, 15.736], [0.897, 0.669, 21.61], [9.586, 7.814, 16.119], [6.158, 9.764, 22.088], [6.092, 8.647, 18.406], [0.225, 6.892, 14.058], [6.414, 3.633, 18.488], [8.898, 6.195, 15.053], [1.18, 0.599, 16.165], [2.395, 9.133, 16.241], [9.145, 6.177, 11.53], [0.481, 9.959, 14.664], [1.16, 7.688, 15.689], [7.957, 0.822, 15.885], [4.531, 7.889, 12.187], [4.181, 5.487, 16.048], [1.646, 5.712, 13.326], [8.213, 6.278, 13.196], [4.024, 4.883, 17.849], [5.156, 3.631, 15.425], [4.789, 2.673, 12.596], [8.168, 4.547, 18.063], [8.417, 10.458, 14.178], [2.54, 6.224, 15.05], [7.575, 2.836, 16.126], [7.777, 7.582, 18.001]]}, "run_times": ["melt and quench of 2 cells with the learned potential PET-MAD, 64 runs (165 atoms): 2,043 to 7,352 s each on 4 vCPUs (AMD EPYC, Intel Xeon).", "r²SCAN relaxation, 126 runs (165 atoms): 115 to 735 s each on 16 vCPUs (AMD EPYC, Intel Xeon).", "HSE06 single point, 3 runs (165 atoms): 440 to 572 s each on 16 vCPUs (AMD EPYC)."]}